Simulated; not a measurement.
{"formula": "Cs3TeF", "space_group": "Pm-3m", "property": "spin–orbit splittings at the band edges", "method": {"name": "r²SCAN with spin–orbit coupling", "program": "dft", "known_error": "In our tests on 11 semiconductors with no atom heavier than tellurium, r²SCAN's split-off energies were typically 5% under the measured ones (in Carrier and Wei, arXiv:cond-mat/0403409), while its gaps are usually too narrow, and its spin splittings have had only one test against measurement (Sakano et al., arXiv:1205.3005)."}, "notes": ["The bands, and so the gap, were made self-consistent with spin–orbit coupling, with no atom moved.", "The crystal has an inversion, which with time reversal keeps every level twofold, so no band's spins are split.", "The remaining notes are on the crystal's structure and ground state.", "The gap in r²SCAN+rVV10 is typically 20 to 30% too narrow, by our tests.", "With spin–orbit coupling a gap in r²SCAN+rVV10 is usually too narrow, so it needn't be nearer the real one than the gap without."], "values": {"r²SCAN_gap_without_the_coupling_eV": 2.8, "r²SCAN_gap_with_the_coupling_eV": 2.58, "valence_top_at": "Γ", "conduction_bottom_at": "Γ", "valence_split_off_energy_eV": 0.69, "valence_spin_splitting_meV": 0, "valence_spin_splitting_coefficient_α_eV_Å": 0, "conduction_spin_splitting_meV": 0, "conduction_spin_splitting_coefficient_α_eV_Å": 0}, "structure": {"cell": {"a": 5.775}, "sites": [["Cs", "3c", 0, 0.5, 0.5], ["Te", "1a", 0, 0, 0], ["F", "1b", 0.5, 0.5, 0.5]], "relaxed_in": "r²SCAN+rVV10", "starting_structure": "a calculated one from the Alexandria database"}, "ground_state": {"method": "r²SCAN+rVV10", "program": "dft", "energy_above_hull_meV_per_atom": 0, "magnetic_order": "none"}, "notes_on_the_results": {"notes": ["Without the coupling, the valence edge at Γ is a threefold level. With it, the edge there is fourfold, counting spins, and a twofold level lies 690 meV lower, which is the split-off energy.", "Without the coupling, the conduction edge isn't a threefold level that lies clear of the other bands, so it gets no split-off energy."]}, "run_times": {"this_property": ["r²SCAN single point, 2 runs (5 atoms): 4 s (54 k-points) and 5 s (256 k-points) on 4 vCPUs (Intel Xeon).", "r²SCAN single point with band energies, 2 runs (5 atoms, 54 k-points): 5 s (bands at 2 k-points) and 7 s (bands at 19 k-points) on 4 vCPUs (Intel Xeon).", "r²SCAN+SOC single point with band energies (5 atoms, 54 k-points, with a search for the band edges over many further k-points): 8 s on 16 vCPUs (Intel Xeon).", "Together these used 3.5 vCPU-minutes."]}}